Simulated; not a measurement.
{"formula": "CuInZrSe3", "space_group": "Cmcm", "property": "point defect", "of": {"defect": "Cu on Zr's site"}, "method": {"name": "HSE06 supercell at one k-point, with the atoms held where r²SCAN left them after a search in PBEsol, and corrected for its size", "program": "VASP 6.6.1, with our DFT code for the band gap and the permittivities, and pydefect 0.10.1 for the correction"}, "notes": ["Charges from −1 to −3 were calculated, in a supercell of 60 atoms whose images lie 10.1 Å apart. There, at one mean-value k-point, away from Γ, VASP relaxed nine defect structures with PBEsol, and then, with r²SCAN, the best at each charge that the defect held. A relaxation stops, often at its first step in the second functional, once it is predicted to gain under 4 meV more in the first or 8 meV in the second, and that gain is counted. One that runs out of steps may have up to 50 meV left. The size correction (after Kumagai and Oba) uses a static permittivity of 40 to 75 by axis, from our DFT code's perturbation theory with r²SCAN. That functional gives this crystal a direct gap of only 0.44 eV, so the permittivity is a rough one, from a coarse k-mesh that avoids the points of high symmetry.", "Only the nearest neighbours are listed, so longer bonds may be left out.", "A shallow level's depth isn't the hybrid's own, since the model takes its mass and permittivity from the study in r²SCAN.", "The remaining notes are on the crystal's structure and ground state.", "r²SCAN puts Cu's and Ag's filled d levels too high, so such a compound's gap is typically 0.6 to 1.1 eV too narrow, and can close."], "caution": "Some of these results are doubtful; see the notes after them.", "structure": {"cell": {"a": 3.845, "b": 14.425, "c": 10.137}, "sites": [["Cu", "4c", 0, 0.4647, 0.25], ["In", "4c", 0, 0.749, 0.25], ["Zr", "4a", 0, 0, 0], ["Se", "4c", 0, 0.0691, 0.25], ["Se", "8f", 0, 0.3716, 0.0532]], "relaxed_in": "r²SCAN", "starting_structure": "a calculated one from the Alexandria database"}, "values": {"host_band_gap_eV": 0.79, "stable_charges": [0, -1, -2, -3], "further_charges_may_be_stable": true, "transition_levels": [{"charges": "0/-1", "above_valence_band_eV": 0.0, "below_conduction_band_eV": 0.79, "kind": "shallow acceptor"}, {"charges": "-1/-2", "above_valence_band_eV": 0.0, "below_conduction_band_eV": 0.79, "kind": "shallow acceptor"}, {"charges": "-2/-3", "above_valence_band_eV": 0.0, "below_conduction_band_eV": 0.79, "kind": "shallow acceptor"}]}, "ground_state": {"method": "r²SCAN", "program": "our DFT code", "energy_above_hull_meV_per_atom": 51, "magnetic_order": "none"}, "notes_on_the_results": {"notes": ["VASP then ran HSE06 on two of the defect's structures and on the perfect cell, with the atoms held. Those are the states that were stable in r²SCAN or might become so, with any other spin that lay lowest in PBEsol but that neither of the two could hold, and the hybrid hasn't tested any other charge. The valence-band top is the perfect cell's highest level, moved by r²SCAN's step from its k-point to the true top, and the gap of 0.8 eV is HSE06's by our DFT code.", "As the Fermi level rises through the gap, the defect's charge goes from 0 to −1, then −2, then −3. (0/−1) is shallow: no supercell had that charge, and a hydrogen-like model with a calculated band mass of 0.28 free-electron masses binds it by under 0.01 eV. (−1/−2) is shallow: no deeper state of its hole was found, and a hydrogen-like model with a calculated band mass of 0.28 free-electron masses binds it by under 0.01 eV. (−2/−3) is shallow: no deeper state of its hole was found, and a hydrogen-like model with a calculated band mass of 0.28 free-electron masses binds it by under 0.01 eV. No positive state was found to be stable in the gap.", "Counting from the valence-band top, the study from r²SCAN's energies, in the same gap, has (0/−1) shallow, under 0.01 eV from the valence-band top by a hydrogen-like model; (−1/−2) shallow, under 0.01 eV from the valence-band top by a hydrogen-like model; (−2/−3) shallow, under 0.01 eV from the valence-band top by a hydrogen-like model.", "At a charge of −3, it has 3 Se at 2.38 to 2.42 Å, 2 Cu at 2.55 to 3.18 Å and 1 Zr at 2.86 Å, where Zr had 6 Se at 2.72 Å and 4 Cu at 3.22 Å (of which 2 Cu are now 3.80 to 4.27 Å away and 3 Se are now 3.25 to 3.74 Å away), and lies 1.1 Å off the site.", "In HSE06 some of the charge is in a band at a charge of −2, so that state is left out.", "Where Cu has a partly filled d or f shell, its levels are less sure, since its structures and spins come from semilocal functionals, and a hybrid too can misplace such a shell. No run was made at a charge of 0, so a deeper state there isn't ruled out. No run was made at a positive charge, since the search stops where PBEsol shows no level of the defect's own for more holes, so such a state isn't ruled out.", "These further numbers aren't settled. A state at a charge of −2 isn't counted, since some of the charge is in a band. If it is counted, then by HSE06's own states, at −2 and −3, (−2/−3) lies 0.09 eV inside the valence band. The energy of so spread a hole depends on the cell. At its one k-point, the perfect crystal's highest filled level lies 0.22 eV below the valence-band top, and the hole gains up to 0.09 eV by exchange with itself."], "on_the_method": {"known_error": "This sort of defect wasn't checked systematically, but donors' levels deeper than 0.1 eV were 0.3 eV from measured ones on average, and anion vacancies' 0.5 eV."}}, "run_times": {"this_property": ["Our DFT code, r²SCAN single point, 2 runs (12 atoms): 12 s (48 k-points) and 21 s (144 k-points) on 4 vCPUs (AMD EPYC).", "Our DFT code, HSE06 single point with band energies (12 atoms, 81 k-points, bands at 4 k-points): 4.2 min on 16 vCPUs (AMD EPYC).", "Our DFT code, HSE06 single point (12 atoms, 81 k-points): 1.8 min on 16 vCPUs (AMD EPYC).", "Our DFT code, r²SCAN single point with band energies (12 atoms, 80 k-points, bands at 4 k-points): 17 s on 4 vCPUs (AMD EPYC).", "Our DFT code, r²SCAN DFPT permittivity and Born charges with their ground state (12 atoms, 48 k-points): 4.4 min on 16 vCPUs (AMD EPYC).", "Our DFT code, r²SCAN DFPT Γ-point phonons with their ground state (12 atoms, 48 k-points): 22 min on 16 vCPUs (AMD EPYC).", "pydefect, finite-size charge corrections, 12 runs: 2 s each on 4 vCPUs (AMD EPYC), summing to 24 s.", "Its runs, timed or not, include those on the perfect crystal, and the semilocal search for the defect's structures."]}}